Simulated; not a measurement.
{"formula": "CdS", "space_group": "F-43m", "property": "point defect", "of": {"defect": "interstitial Ta"}, "method": {"name": "HSE06 supercell at one k-point, with the atoms relaxed from where r²SCAN left them after a search in PBEsol, and corrected for its size, with r²SCAN's changes of energy in a larger supercell of 128 atoms", "program": "VASP 6.6.1, with our DFT code for the band gap and the permittivities, and pydefect 0.10.1 for the correction", "known_error": "Twelve levels of V to Ni in five semiconductors, none an oxide or halide, lay 0.2 eV too near the valence band on average and up to 0.75; those tests had no larger supercell, no relaxation in the hybrid and no 4d or 5d guest. This method failed a later check on impurities of many sorts, though it would have passed without the cases in Ge. It missed 11 of 52 measured levels, and we allowed at most a fifth. With each missed one put at a band edge, it was off by 17% of the gap on average, and a guess of mid-gap by 24%. That leaves out 54 more, which it hadn't settled or hadn't been run for. Of the 33 in hosts other than Ge it missed 2, and was off by 9%, against that guess's 24%."}, "notes": ["Each charge's spin was chosen at a k-point that splits degenerate levels, and in PBEsol unless another came close there, so a higher one may be the true one. Only its likeliest places were calculated, so a lower one may have been missed. Only the nearest neighbours are listed, so longer bonds may be left out.", "Spin–orbit coupling is left out, though it is strong in the 5d shell of Ta, so any level or spin that involves that shell is less sure.", "The remaining notes are on the crystal's structure and ground state.", "The gap in r²SCAN is typically 20 to 30% too narrow, by our tests."], "caution": "Some of these results are doubtful; see the notes after them.", "values": {"host_band_gap_eV": 2.11, "stable_charges": [5, 4, 3, 2, 1, 0], "further_charges_may_be_stable": true, "transition_levels": [{"charges": "+5/+4", "above_valence_band_eV": 0.46, "below_conduction_band_eV": 1.64}, {"charges": "+4/+3", "above_valence_band_eV": 1.07, "below_conduction_band_eV": 1.03}, {"charges": "+3/+2", "above_valence_band_eV": 1.37, "below_conduction_band_eV": 0.74}, {"charges": "+2/+1", "above_valence_band_eV": 1.87, "below_conduction_band_eV": 0.24}, {"charges": "+1/0", "above_valence_band_eV": null, "below_conduction_band_eV": null}], "capture_of_a_carrier": {"charge_before": 3, "captures": "hole", "zero_phonon_line_eV": 1.07, "relaxation_energy_eV": 0.7, "mean_phonon_energy_meV": 32, "huang_rhys_factor": 22.1, "classical_barrier_to_nonradiative_capture_eV": 0.05, "emission_peak_if_radiative_eV": null, "emission_width_at_300_K_eV": null}}, "structure": {"cell": {"a": 5.878}, "sites": [["Cd", "4a", 0, 0, 0], ["S", "4c", 0.25, 0.25, 0.25]], "relaxed_in": "r²SCAN", "starting_structure": "a measured one from the Crystallography Open Database"}, "ground_state": {"method": "r²SCAN", "program": "our DFT code", "energy_above_hull_meV_per_atom": 0, "magnetic_order": "none"}, "notes_on_the_results": {"notes": ["Charges from +5 to +1 were calculated, in a supercell of 54 atoms whose images lie 12.5 Å apart. There, at one mean-value k-point, away from Γ, VASP relaxed 25 defect structures with PBEsol, and then, with r²SCAN, the best at each charge that the defect held. A relaxation stops, often at its first step in the second functional, once it is predicted to gain under 4 meV more in the first or 8 meV in the second, and that gain is counted. One that runs out of steps may have up to 50 meV left. The size correction (after Kumagai and Oba) uses a static permittivity of 9.1.", "VASP then relaxed the perfect cell and five of the defect's structures in HSE06, on the same lattice. The perfect cell's atoms hardly moved. The valence-band top is the perfect cell's highest level, moved by r²SCAN's step from its k-point to the true top, and the gap of 2.1 eV is HSE06's by our DFT code.", "With r²SCAN, VASP also relaxed the states that are stable or nearly so in a larger supercell, of 128 atoms whose images lie 16.6 Å apart, and corrected them likewise. That changed their energies by −0.42 eV at +5, −0.24 eV at +4, −0.09 eV at +3, −0.02 eV at +2 and −0.10 eV at +1. HSE06 wasn't run in that cell, and its energies at those charges are given the same changes. A still larger cell might move a level by up to as much again, either way.", "As the Fermi level rises through the gap, the defect's charge goes from +5 to +4, then +3, then +2, then +1, then 0. (+5/+4) lies 0.46 eV above the valence-band top and 1.64 eV below the conduction-band bottom. (+4/+3) lies 1.07 eV above the valence-band top and 1.03 eV below the conduction-band bottom. (+3/+2) lies 1.37 eV above the valence-band top and 0.74 eV below the conduction-band bottom. (+2/+1) lies 1.87 eV above the valence-band top and 0.24 eV below the conduction-band bottom. (+1/0) isn't settled: at a charge of 0, a further electron may well be held like the one before it, but this method can't show by how much. It isn't known whether the defect can turn negative.", "Counting from the valence-band top, the study from r²SCAN's energies, in the same gap, has (+5/+4) at 0.45 eV; (+4/+3) at 0.99 eV; (+3/+2) at 1.21 eV; (+2/+1) at 1.82 eV; (+1/0) not settled.", "At a charge of +3, with two unpaired electrons and 84% of the atoms' spin on one Ta, it has 4 S at 2.39 to 2.47 Å. At a charge of +2, with one unpaired electron and 87% of the atoms' spin on one Ta, it has 3 S at 2.31 to 2.38 Å and 1 Cd at 2.59 Å, and one Cd atom has moved 1.4 Å away from it. At a charge of +4, with one unpaired electron and 86% of the atoms' spin on one Ta, it has 4 S at 2.33 to 2.36 Å. At a charge of +1, with two unpaired electrons and 90% of the atoms' spin on one Ta, it has 3 S at 2.41 Å and 1 Cd at 2.59 Å, and one Cd atom has moved 1.4 Å away from it. At a charge of +5, it has 4 S at 2.29 Å.", "The defect's own relaxation in HSE06 gained 0.01 eV at +5, 0.03 eV at +4, 0.03 eV at +3, 0.01 eV at +2 and 0.03 eV at +1.", "At a charge of +3 the defect can capture a hole from the valence-band top, which frees 1.07 eV. The atoms then move, by 5.1 amu^½ Å in mass-weighted distance, and give 0.70 eV to phonons, so the emission peaks at 0.38 eV. Of that relaxation, 0.24 eV is the correction for the cell's size, mostly for the ions' polarisation beyond it. The motion and its forces are only those within the cell. By the forces that set off that motion, the phonons' mean energy is 32 meV, and so the Huang–Rhys factor is 22. That makes the band 0.35 eV wide at half its height in the cold, and 0.47 eV at 300 K. The two states' parabolas cross 0.05 eV up, which is the classical barrier to capture without light. Any error in HSE06's gap passes into these energies. Stiff modes rule the phonons' mean energy, so the Huang–Rhys factor is a lower bound. This isn't the light of a transition within Ta's own d or f shells, which wasn't calculated. By these energies so much of what the capture frees goes to phonons that it would hardly give light, so its peak and width are only for information. In our one test, HSE06 put the emission of C in GaN 0.6 eV too low.", "Where Ta has a partly filled d or f shell, its levels are less sure, since its starting structures and spins come from semilocal functionals, and a hybrid too can misplace such a shell. At a charge of +5 the correction for the cell's size is 5.2 eV. It takes the charge as a point, and hasn't been tested here at so high a charge, so what rests on that state is less sure than usual.", "In r²SCAN another spin lay about as low at a charge of +3. The hybrid may not have been run with that spin, so such a charge may be more stable than it seems here.", "Another form of this crystal is 3 meV per atom lower, so this one may be unstable to a distortion that this supercell can't hold.", "The functionals r²SCAN, HSE06 and DD-RSH-CAM agree that this defect can turn positive (a donor level), and that it is stable at a charge of +5, +4, +3, +2, +1 and 0. A level counts here however deep it is, and needn't dope the crystal. Further charges may be stable in each. Of the levels that can be compared, (+3/+2) differs most: r²SCAN, HSE06 and DD-RSH-CAM put it 57%, 65% and 74% of the way up their gaps, and differ by 17% of the gap. Levels that aren't settled in r²SCAN, HSE06 or DD-RSH-CAM are left out of this comparison, and the functionals may differ more on those. These results aren't independent: each hybrid starts from r²SCAN's structures and spins and tries no other charge, and r²SCAN takes HSE06's band edges.", "Across a series of dopants between the atoms in this crystal, r²SCAN, HSE06 and DD-RSH-CAM mostly agree on the trend of the levels that all three give as values. Among 5 dopants, 17 pairs of those levels have the same charges and lie at least 5% of the gap apart in some functional, and all three put 16 of these pairs in the same order. That leaves out any level that one of them doesn't settle, on which they may agree less."]}, "run_times": {"this_property": ["Our DFT code, r²SCAN single point (2 atoms, 6×6×6 k-mesh): 3 s on 4 vCPUs (AMD EPYC).", "Our DFT code, HSE06 single point (2 atoms, 6×6×6 k-mesh): 4 s on 16 vCPUs (AMD EPYC).", "Our DFT code, r²SCAN single point with band energies (2 atoms, 7×7×7 k-mesh, bands at 4 k-points): 4 s on 4 vCPUs (AMD EPYC).", "Our DFT code, r²SCAN DFPT Γ-point phonons, permittivity and Born charges with their ground state (2 atoms, 7×7×7 k-mesh, 9×9×9 k-mesh for the density and further k-points of its own for the field's response): 11 s on 4 vCPUs (AMD EPYC).", "pydefect, finite-size charge corrections, 44 runs: 1 to 4 s each on 4 vCPUs (AMD EPYC), summing to 2.0 min.", "Its runs, timed or not, include those on the perfect crystal, and the semilocal search for the defect's structures."]}}